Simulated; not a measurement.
{"formula": "Zn2TeSe", "space_group": "P-4m2", "property": "dielectric response", "method": {"name": "r²SCAN perturbation theory for the field, and r²SCAN+rVV10 finite displacements for the vibrations, at 0 K", "program": "dft", "known_error": "In our tests against measurements, in r²SCAN, electronic permittivities of main-group and closed-shell compounds were typically 4% too high (65 crystals), and static ones under 20 were 4% off (85, mostly measured at room temperature)."}, "notes": ["In our tests on crystals that have gaps under 1.5 eV and no Pb or Bi, the electronic permittivity was up to 40% off.", "The indices and the reflectance, at normal incidence, hold well below the gap and above the vibrations, and the polarisability is by Clausius and Mossotti's relation.", "Tensors have x along a and y in the plane of a and b, and a Born tensor is that of the atom at its site's listed position, with a row for each direction of the field.", "The listed frequencies are harmonic, at Γ and transverse, with each degenerate set given once. Stability away from Γ wasn't calculated.", "The static permittivity is for a cell that keeps its shape, so it leaves out any part from a piezoelectric strain.", "The values leave out spin–orbit coupling.", "The remaining notes are on the crystal's structure and ground state.", "The gap in r²SCAN+rVV10 is typically 20 to 30% too narrow, by our tests.", "With spin–orbit coupling a gap in r²SCAN+rVV10 is usually too narrow, so it needn't be nearer the real one than the gap without."], "caution": "Some of these results are doubtful; see the notes after them.", "structure": {"cell": {"a": 4.152, "c": 5.847}, "sites": [["Zn", "2g", 0, 0.5, 0.2686], ["Te", "1a", 0, 0, 0], ["Se", "1c", 0.5, 0.5, 0.5]], "relaxed_in": "r²SCAN+rVV10", "starting_structure": "an ordered model of a disordered alloy, made by putting other elements into a structure from the Materials Project or the Crystallography Open Database and relaxing it with the learned potential PET-OMat"}, "values": {"static_permittivity": 10.0, "electronic_permittivity": 7.18, "ionic_permittivity": 2.84, "refractive_index": 2.68, "principal_refractive_indices": [2.679, 2.68, 2.68], "birefringence": 0.0, "reflectance_below_the_gap": 0.208, "electronic_polarisability_Å3_per_formula_unit": 16.2, "static_permittivity_tensor": [[10.1, 0, 0], [0, 10.1, 0], [0, 0, 9.92]], "electronic_permittivity_tensor": [[7.18, 0, 0], [0, 7.18, 0], [0, 0, 7.18]], "born_charges_e": [{"site": "Zn", "mean": 2.04, "tensor": [[2.1, 0, 0], [0, 1.98, 0], [0, 0, 2.03]]}, {"site": "Te", "mean": -1.82, "tensor": [[-1.74, 0, 0], [0, -1.74, 0], [0, 0, -2.0]]}, {"site": "Se", "mean": -2.25, "tensor": [[-2.34, 0, 0], [0, -2.34, 0], [0, 0, -2.06]]}], "infrared_active_frequencies_cm-1": [61, 168, 190, 195, 196], "permittivity_that_each_adds": [0.0, 0.06, 0.92, 0.85, 1.0], "other_optical_frequencies_cm-1": [191], "highest_polar_longitudinal_frequency_cm-1": 229}, "ground_state": {"method": "r²SCAN+rVV10", "program": "dft", "energy_above_hull_meV_per_atom": 25, "magnetic_order": "none"}, "notes_on_the_results": {"notes": ["The least direct gap is only 1.47 eV in r²SCAN, whose gaps are usually too narrow, so the electronic permittivity and the figures that follow from it may be too large. In our tests r²SCAN's ε∞ was 7% above measurement in GaAs, but 29% in Cu₂O, whose band edge has d states.", "Of the 2.84 that the ions add to the mean permittivity, 1.00 comes from the vibration at 196 cm⁻¹ (kinetic energy 55% Se and 43% Zn), 0.92 from that at 190 cm⁻¹ (63% Zn and 37% Te) and 0.85 from that at 195 cm⁻¹ (53% Zn and 43% Se). The polar vibrations' mean frequency, weighted by what each adds and taken over inverse squares, is 194 cm⁻¹.", "The lowest optical vibration's kinetic energy is 55% Zn, 23% Te and 21% Se, and the highest one's 55% Se and 43% Zn.", "The remaining notes are on the crystal's structure and ground state.", "Another structure of this formula, one from Alexandria in space group I-42d, lies 11 meV per atom below the crystal."]}, "run_times": {"this_property": ["r²SCAN+rVV10 finite-difference Γ-point phonons with their ground state (4 atoms, 216 k-points): 17 s on 16 vCPUs (AMD EPYC 9R45).", "r²SCAN DFPT permittivity and Born charges with their ground state (4 atoms, 216 k-points, 1,000-point k-mesh for the density and further k-points of its own for the field's response): 64 s on 4 vCPUs (AMD EPYC).", "Together these used 8.8 vCPU-minutes."]}}